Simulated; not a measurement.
{"formula": "SrAg2MgCl6", "space_group": "R3", "property": "spin–orbit splittings at the band edges", "method": {"name": "r²SCAN with spin–orbit coupling", "program": "dft", "known_error": "In our tests on 11 semiconductors with no atom heavier than tellurium, r²SCAN's split-off energies were typically 5% under the measured ones (in Carrier and Wei, arXiv:cond-mat/0403409), while its gaps are usually too narrow, and its spin splittings have had only one test against measurement (Sakano et al., arXiv:1205.3005)."}, "notes": ["The bands, and so the gap, were made self-consistent with spin–orbit coupling, with no atom moved.", "The remaining notes are on the crystal's structure and ground state.", "r²SCAN+rVV10 puts Cu's and Ag's filled d levels too high, so such a compound's gap is typically 1 to 2 eV too narrow, and can close."], "values": {"r²SCAN_gap_without_the_coupling_eV": 3.26, "r²SCAN_gap_with_the_coupling_eV": 3.2, "valence_top_at": "Γ", "conduction_bottom_at": "Γ", "valence_spin_splitting_meV": 0, "valence_spin_splitting_coefficient_α_eV_Å": 0.06, "conduction_spin_splitting_meV": 0, "conduction_spin_splitting_coefficient_α_eV_Å": "under 0.05"}, "structure": {"cell": {"a": 6.803, "c": 18.349}, "sites": [["Ag", "3a", 0, 0, 0], ["Ag", "3a", 0, 0, 0.4884], ["Sr", "3a", 0, 0, 0.1966], ["Mg", "3a", 0, 0, 0.6909], ["Cl", "9b", 0.009, 0.7143, 0.6059], ["Cl", "9b", 0.0141, 0.3641, 0.4307]], "relaxed_in": "r²SCAN+rVV10", "starting_structure": "a calculated one from the Alexandria database"}, "ground_state": {"method": "r²SCAN+rVV10", "program": "dft", "energy_above_hull_meV_per_atom": 53, "magnetic_order": "none"}, "notes_on_the_results": {"notes": ["Without the coupling, neither edge is a threefold level that lies clear of the other bands, so no split-off energy is given.", "Spins at the valence edge: the band's two branches lie within 1 meV of each other. Near Γ they part by 2αk, with a linear coefficient α of 0.06 eV Å across [0 0 1] and under 0.05 along it. The spins keep mostly to one axis, along [0 0 1]. Their component along it makes up 100% of their squared length, with each direction of k weighted by its splitting squared. But the spin–orbit field that splits the branches keeps less to one axis than the spins do, since they follow it more fully along some axes than along others. The field's share, which is the largest α² over the sum of α² along α's three principal axes, is 48%, and counts as the overall share. Rashba's pattern makes up 0% of the spins' squared length, with the same weights.", "Spins at the conduction edge: the band's two branches lie within 1 meV of each other. Near Γ they have no splitting that is linear in k, or one with a coefficient under 0.05 eV Å."]}, "run_times": {"this_property": ["r²SCAN single point, 2 runs (10 atoms): 13 s (50 k-points) and 30 s (196 k-points) on 4 vCPUs (Intel Xeon).", "r²SCAN single point with band energies, 2 runs (10 atoms, 50 k-points): 11 s (bands at 3 k-points) and 33 s (bands at 40 k-points) on 4 vCPUs (Intel Xeon).", "r²SCAN+SOC single point with band energies (10 atoms, 50 k-points, with a search for the band edges over many further k-points): 22 s on 16 vCPUs (AMD EPYC).", "Together these used 12 vCPU-minutes."]}}